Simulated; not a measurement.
{"formula": "Pb6In10S21", "space_group": "C2/m", "property": "elastic stiffness", "method": {"name": "r²SCAN, from the stresses under small strains with the atoms relaxed, at 0 K", "program": "dft", "known_error": "In our tests of r²SCAN on semiconductors and insulators without moments, the bulk modulus was typically 6% from the measured one (167 crystals), and the shear modulus 4%, mostly too high (57)."}, "notes": ["The values leave out spin–orbit coupling."], "caution": "Some of these results are doubtful; see the notes after them.", "values": {"bulk_modulus_GPa": null, "shear_modulus_GPa": null, "young_modulus_GPa": null, "poisson_ratio": null, "elastically_stable": null, "elastic_constants_GPa": null, "density_g_per_cm3": 5.99}, "structure": {"cell": {"a": 27.788, "b": 3.878, "c": 15.84, "beta": 95.57}, "sites": [["Pb", "4i", 0.0491, 0, 0.4283], ["Pb", "4i", 0.0753, 0, 0.7053], ["Pb", "4i", 0.1361, 0, 0.2407], ["In", "4i", 0.1, 0, 0.9809], ["In", "4i", 0.2151, 0, 0.6913], ["In", "4i", 0.2639, 0, 0.108], ["In", "4i", 0.3122, 0, 0.5161], ["In", "4i", 0.4866, 0, 0.8721], ["S", "2a", 0, 0, 0], ["S", "4i", 0.0263, 0, 0.2351], ["S", "4i", 0.1509, 0, 0.5637], ["S", "4i", 0.1955, 0, 0.9751], ["S", "4i", 0.2361, 0, 0.4021], ["S", "4i", 0.2811, 0, 0.8128], ["S", "4i", 0.3271, 0, 0.2398], ["S", "4i", 0.3817, 0, 0.6336], ["S", "4i", 0.3981, 0, 0.905], ["S", "4i", 0.4215, 0, 0.126], ["S", "4i", 0.4657, 0, 0.4052]], "relaxed_in": "r²SCAN", "starting_structure": "a measured one from the Crystallography Open Database"}, "ground_state": {"method": "r²SCAN", "program": "dft", "energy_above_hull_meV_per_atom": 2, "magnetic_order": "none"}, "notes_on_the_results": {"notes": ["A strain of about 1% moves atoms by up to 0.38 Å, too far for the stresses to be taken as linear in it, so there are no reliable elastic constants. The crystal is very soft along that motion, or unstable. Atoms of the site Pb1, counting that element's sites in the structure's order, move furthest, one of them roughly along b, under the strain ε₂ = +1%, ε₄ = −1.5% (x along a and y in the plane of a and b).", "A linear fit to the stresses all the same gives, in GPa, C₁₁ = 96.4, C₁₂ = 35.9, C₁₃ = 39.2, C₂₂ = 109, C₂₃ = 40.0, C₃₃ = 97.9, C₄₄ = 13.8, C₅₅ = 20.4, C₆₆ = 15.1, C₁₅ = −2.8, C₂₅ = 2.2, C₃₅ = 0.9, C₄₆ = 14.9 (atoms relaxed under strains of about 1%, x along a and y in the plane of a and b). By those the crystal would be mechanically unstable, but such a fit can't show that it is. These numbers may be far off, and don't count as results.", "The remaining notes are on the crystal's structure and ground state.", "Spin–orbit coupling narrows the gap in r²SCAN little, if at all. In our tests on such compounds of Pb, Bi or Po, that gap was typically 20 to 30% narrower than HSE06's, which may itself be too wide."]}, "run_times": {"this_property": ["r²SCAN relaxation in a fixed cell for the elastic constants, 8 runs (37 atoms, 40 k-points): from 37 s (6 steps) to 2.0 min (10 steps) on 16 vCPUs, summing to 10 min."]}}